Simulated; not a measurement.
{"formula": "Ga2S3", "space_group": "Imm2", "property": "pair of antisites", "of": {"defect": "Ga and S on each other's sites", "ends_as": "another defect, in which an exchanged atom lies far from the site that it was given", "charge": 0}, "method": {"name": "r²SCAN supercell, relaxed in a fixed cell", "program": "dft", "known_error": "It wasn't checked against measurement; in our tests larger cells changed it by up to 0.52 eV, and may change it by more where the two atoms aren't neighbours or leave their sites."}, "notes": ["Two nearby atoms of unlike elements, from among Ga and S, were exchanged in a supercell of 60 atoms that repeats every 10.7 Å, and all atoms were relaxed in the fixed cell.", "Only the neutral defect was calculated, though in a crystal with a gap a charged one may cost less.", "An element's sites are numbered in the order in which the structure lists them.", "The remaining notes are on the crystal's structure and ground state.", "The gap in r²SCAN is typically 20 to 30% too narrow, by our tests."], "values": {"energy_to_exchange_two_nearby_atoms_eV": 4.26}, "structure": {"cell": {"a": 3.677, "b": 11.139, "c": 5.365}, "sites": [["Ga", "4d", 0, 0.1592, 0], ["S", "2a", 0, 0, 0.2434], ["S", "4d", 0, 0.3337, 0.236]], "relaxed_in": "r²SCAN", "starting_structure": "a calculated one from the Alexandria database"}, "ground_state": {"method": "r²SCAN", "program": "dft", "energy_above_hull_meV_per_atom": 0, "magnetic_order": "none"}, "notes_on_the_results": {"notes": ["The cheapest pair is Ga–S1 (2.20 Å), whose exchange takes 4.26 eV.", "The exchanged S ends 1.1 Å from the site that it was given, so the energy is that of what the swap turns into, and not of a plain pair of antisites. The distances that shorten by 0.4 Å or more, to under 3.6 Å, are 2 Ga–S from 3.71 to 2.77 Å, 1 Ga–Ga from 4.43 to 3.52 Å and 2 S–S from 4.36 to 3.58 Å. In all, 1 S and 1 Ga move by 1.0 to 1.1 Å.", "The crystal's gap in r²SCAN is 1.95 eV, and the swap leaves 2.0 empty states in it, about 1.1 eV above the valence band.", "A learned potential (PET-OMat) gave DFT its first guess, and found no other low minimum by pushing the atoms around this pair, leaving aside any in which it goes back. A further pair was relaxed only with that potential, which puts Ga–S2 (2.32 Å) higher, though it can misrank them. The relaxation kept any symmetry that the pair has, which may be all that stops its atoms from going back."]}, "run_times": {"this_property": ["The learned potential PET-OMat, relaxations of a supercell with an antisite pair (60 atoms, 2 defect positions): 58 s on 16 vCPUs (AMD EPYC).", "r²SCAN relaxation in a fixed cell, 2 runs (60 atoms, 4 k-points): 21 s (5 steps) and 22 s (9 steps) on 16 vCPUs (AMD EPYC).", "r²SCAN single point, 3 runs (60 atoms): from 21 s (4 k-points, spin-polarised) to 31 s (3×3×3 k-mesh) on 16 vCPUs (AMD EPYC), summing to 78 s.", "r²SCAN single point, 2 runs (5 atoms): 4 s (48 k-points) and 17 s (324 k-points) on 4 vCPUs.", "Together these used 49 vCPU-minutes.", "Its runs, timed or not, include those on the perfect crystal."]}}